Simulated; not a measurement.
{"formula": "Rb3Bi3SnS8", "space_group": "R-3m", "property": "Mössbauer parameters", "of": {"nucleus": "119Sn"}, "method": {"name": "r²SCAN+rVV10", "program": "dft", "known_error": "In our tests its isomer shifts missed 27 measured ones by 0.12 mm/s on average, and its splittings were typically a quarter off, and too large for tin(II)."}, "notes": ["The parameters are for atoms at rest. Velocities are for the γ ray of 23.87 keV. The splitting has the sign of eQVzz, for the excited level's tabulated quadrupole moment Q of −132 mb (Stone, IAEA, INDC(NDS)-0833, 2021).", "The isomer shift is against CaSnO₃ or SnO₂, from the density at the nucleus by a straight line that is fitted to the measured shifts of 27 sites. How well it ranks similar crystals hasn't been tested.", "Spin–orbit coupling is left out, which can move the gradients at and beside Bi and Sn. In our tests it moved some heavy elements' by next to nothing, and Bi's in Bi₂Se₃ by over half."], "caution": "The crystal's structure or ground state is in some doubt; see the notes after the results.", "structure": {"cell": {"a": 8.053, "c": 23.528}, "sites": [["Rb", "9d", 0.5, 0, 0.5], ["Bi", "9e", 0.5, 0, 0], ["Sn", "3a", 0, 0, 0], ["S", "6c", 0, 0, 0.2656], ["S", "18h", 0.1533, 0.8467, 0.063]], "relaxed_in": "r²SCAN+rVV10", "starting_structure": "a calculated one from the Alexandria database"}, "values": {"sites": {"Sn": {"isomer_shift_mm_per_s": 1.07, "quadrupole_splitting_mm_per_s": -0.1, "Vzz_1e21_V_per_m2": 1.24, "asymmetry": 0, "Vzz_axis": "along c"}}}, "ground_state": {"method": "r²SCAN+rVV10", "program": "dft", "energy_above_hull_meV_per_atom": 16, "magnetic_order": "none"}, "notes_on_the_results": {"notes": ["By Löwdin's projections, Sn's valence shell holds 1.17 s and 1.97 p electrons, of which the p orbital along the axis of Vzz holds 0.65 electrons, and the two across it 0.66 each on average. These counts move charge from anions to cations, so they compare only between sites with like neighbours, and to about 0.03 electron. In our tests an imbalance of under 0.2 electron followed the gradient poorly. In a few test crystals an s electron was worth about +3.6 mm/s of shift, and a p electron −0.4.", "The remaining notes are on the crystal's structure and ground state.", "Spin–orbit coupling narrows the gap in r²SCAN+rVV10 little, if at all. In our tests on such compounds of Pb, Bi or Po, that gap was typically 20 to 30% narrower than HSE06's, which may itself be too wide."]}, "run_times": {"this_property": ["r²SCAN+rVV10 single point with electric field gradients (15 atoms, 108 k-points): 34 s on 4 vCPUs (Intel Xeon).", "r²SCAN+rVV10 single point (15 atoms, 108 k-points): 41 s on 4 vCPUs (Intel Xeon).", "Together these used 5.0 vCPU-minutes."]}}